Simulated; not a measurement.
{"formula": "SrPbSnBr6", "space_group": "P4_2nm", "property": "electric field gradients and quadrupole couplings", "method": {"name": "r²SCAN+rVV10", "program": "dft", "known_error": "In our tests on 74 crystals, 83 quadrupole couplings of various elements lay typically 10% from the measured ones, and within 25% four times in five, though small ones can be far off."}, "notes": ["The gradients are for atoms at rest. Vzz is the tensor's principal value of largest size. A coupling is the size of eQVzz/h, for the isotope's tabulated quadrupole moment Q (Stone, IAEA, INDC(NDS)-0833, 2021). A site's number counts its element's sites in the structure's order.", "Spin–orbit coupling is left out, which can move the gradients at and beside Pb and Sn. In our tests it moved some heavy elements' by next to nothing, and Bi's in Bi₂Se₃ by over half.", "We haven't compared a gradient at Pb with measurement, so the known error doesn't cover it.", "The remaining notes are on the crystal's structure and ground state.", "Without spin–orbit coupling, the gap in r²SCAN+rVV10 of a halide of Tl or Pb is typically about 10% too narrow.", "With spin–orbit coupling a gap in r²SCAN+rVV10 is usually too narrow, so it needn't be nearer the real one than the gap without."], "caution": "Some of these results are doubtful; see the notes after them.", "structure": {"cell": {"a": 7.022, "c": 13.648}, "sites": [["Sr", "2a", 0, 0, 0], ["Pb", "2a", 0, 0, 0.3326], ["Sn", "2a", 0, 0, 0.667], ["Br", "4c", 0.1964, 0.1964, 0.5022], ["Br", "4c", 0.197, 0.197, 0.8293], ["Br", "4c", 0.2016, 0.2016, 0.168]], "relaxed_in": "r²SCAN+rVV10", "starting_structure": "a calculated one from the Alexandria database"}, "values": {"sites": {"Sr": {"Vzz_1e21_V_per_m2": 1.84, "asymmetry": 0.52, "isotope": "87Sr", "quadrupole_coupling_size_MHz": 13.6, "highest_NQR_line_MHz": 2.21}, "Pb": {"Vzz_1e21_V_per_m2": -4.98, "asymmetry": 0.67}, "Sn": {"Vzz_1e21_V_per_m2": -1.83, "asymmetry": 0.38}, "Br1": {"Vzz_1e21_V_per_m2": -14.8, "asymmetry": 0.18, "Vzz_axis": "at right angles to c", "isotope": "79Br", "quadrupole_coupling_size_MHz": 110, "highest_NQR_line_MHz": 55.5}, "Br2": {"Vzz_1e21_V_per_m2": 16.2, "asymmetry": 0.95, "Vzz_axis": "at 22° to its shortest bond (to Sn)", "isotope": "79Br", "quadrupole_coupling_size_MHz": 121, "highest_NQR_line_MHz": 69.2}, "Br3": {"Vzz_1e21_V_per_m2": 16.7, "asymmetry": 0.94, "Vzz_axis": "at 19° to its shortest bond (to Sn)", "isotope": "79Br", "quadrupole_coupling_size_MHz": 125, "highest_NQR_line_MHz": 70.9}}}, "ground_state": {"method": "r²SCAN+rVV10", "program": "dft", "energy_above_hull_meV_per_atom": 63, "magnetic_order": "none"}, "notes_on_the_results": {"notes": ["By Löwdin's projections, Br1's p orbital along the axis of Vzz holds 1.91 electrons, and the two across it 1.75 each on average; Br2's p orbital along the axis of Vzz holds 1.68 electrons, and the two across it 1.86 each on average; Br3's p orbital along the axis of Vzz holds 1.68 electrons, and the two across it 1.87 each on average. These counts move charge from anions to cations, so they compare only between sites with like neighbours, and to about 0.03 electron. In our tests an imbalance of under 0.2 electron followed the gradient poorly.", "Where the asymmetry is near 1, Vzz's sign and axis say little."]}, "run_times": {"this_property": ["r²SCAN+rVV10 single point with electric field gradients (18 atoms, 64 k-points): 67 s on 4 vCPUs (Intel Xeon).", "r²SCAN+rVV10 single point (18 atoms, 64 k-points): 65 s on 4 vCPUs (Intel Xeon).", "Together these used 8.8 vCPU-minutes."]}}